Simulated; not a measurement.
{"formula": "FeAuO", "space_group": "Cm", "property": "band gap", "method": {"name": "HSE06, without phonons or spin–orbit coupling", "program": "dft", "known_error": "In our tests HSE06 left no gap in two magnets that are measured to have one of about 1 eV or more."}, "notes": ["The calculation keeps the crystal's symmetry, so it could miss a gap that needs orbitals or charges to order, or atoms to pair.", "The remaining notes are on the crystal's structure and ground state.", "Without a U, r²SCAN can turn an insulating oxide or halide with moments into a metal.", "r²SCAN can give a metal moments that are too large, or that the real one lacks, and can choose the wrong order.", "r²SCAN puts the magnetic metals Cr, Fe and Co too low in energy beside many of their compounds, so this crystal's energy above the hull may be too high."], "caution": "The crystal's structure or ground state is in some doubt; see the notes after the results.", "structure": {"cell": {"a": 22.045, "b": 2.975, "c": 5.176, "beta": 93.99}, "sites": [["Fe", "2a", 0.0042, 0, 0.4961], ["Fe", "2a", 0.3666, 0, 0.5966], ["Fe", "2a", 0.5, 0, 0], ["Fe", "2a", 0.8668, 0, 0.129], ["Au", "2a", 0.165, 0, 0.2212], ["Au", "2a", 0.2732, 0, 0.9195], ["Au", "2a", 0.6653, 0, 0.7239], ["Au", "2a", 0.7712, 0, 0.4218], ["O", "2a", 0.0351, 0, 0.1788], ["O", "2a", 0.4141, 0, 0.952], ["O", "2a", 0.5333, 0, 0.6869], ["O", "2a", 0.9188, 0, 0.4673]], "relaxed_in": "r²SCAN", "starting_structure": "a calculated one from the Alexandria database"}, "values": {"band_gap_eV": 0.0}, "ground_state": {"method": "r²SCAN", "program": "dft", "energy_above_hull_meV_per_atom": 202, "band_gap_eV": 0.0, "band_gap_with_spin_orbit_eV": 0.0, "magnetic_order": "ferrimagnetic"}, "notes_on_the_results": {"notes": ["Neither spin has a gap at the Fermi level in HSE06.", "The remaining notes are on the crystal's structure and ground state.", "The crystal's relaxation began in space group Cm with 6 atoms in the primitive cell, and didn't keep that symmetry."]}, "run_times": {"this_property": ["HSE06 single point with band energies, 2 runs (12 atoms, 108 k-points, bands at 15 k-points, spin-polarised): 4.2 to 5.8 min each on 16 vCPUs (AMD EPYC).", "PBEsol+U single point, 2 runs (12 atoms, 18 k-points, spin-polarised): 10 to 26 s each on 4 vCPUs (AMD EPYC).", "PBEsol+U search for the lowest filling of the orbitals (12 atoms, 18 k-points, spin-polarised, light settings): 6.2 min on 4 vCPUs (AMD EPYC).", "Together these used 3.1 vCPU-hours."]}}